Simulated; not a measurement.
{"formula": "Ra2AmOsO6", "space_group": "Fm-3m", "property": "optical response and colour of a metal", "method": {"name": "r²SCAN", "program": "dft", "known_error": "In our tests on 21 metals, its reflectance near 633 nm missed the measured one by 4 percentage points in the median, but by 19 to 28 in copper, TiN and AuAl₂, and in an earlier test by 38 in VN."}, "notes": ["The spectrum is that of independent particles, without local fields or spin–orbit coupling. The free electrons' damping isn't calculated, but taken as 0.1 eV. The transitions between bands are smeared by 0.1 eV, and their lifetimes, which would smooth peaks and dips, are left out.", "A reflectance is a flat surface's at normal incidence, and the colour is that of its mirror reflection in daylight. They and ε are means over polarisations. The film is free-standing and has that mean ε, and the sunlight is AM1.5G. The sphere is far smaller than the wavelength, and a value for a range is a mean over photon energy. The dip is the lowest clear local minimum from 390 to 750 nm, and its place is only rough.", "These are the figures of the magnetic order that is given, and can change much with that order. The plasma energy and colour can be far off if the moments are false. Correlation, which makes the electrons of a narrow f band heavier, is left out, so the real plasma energies are probably lower. r²SCAN misplaces the f levels of Am, so the transitions from or to them are unreliable.", "The remaining notes are on the crystal's structure and ground state.", "Nearly all the compounds of Am and Ra from which the hull is built are copies of like elements' compounds, so a missing competing phase is likelier than usual.", "A partly filled 5f shell has several states in r²SCAN, and a calculation can end in one that is up to 0.1 eV per atom above the lowest, with another gap and another ranking of the magnetic orders. In our tests against measurement, r²SCAN bound trivalent americium too weakly, by about 0.8 eV for each Am atom, and tetravalent by 0.4. So it can make americium divalent where it really isn't.", "The ground state's moments on americium are the spins alone, without the orbital moments that spin–orbit coupling brings. In trivalent americium, the usual kind, the orbital moment cancels the spin, so americium may really have no moment.", "r²SCAN puts the filled 5f levels of americium too high and the empty ones too low, which can close a gap, and then makes its magnetic order unreliable.", "Without a U, r²SCAN can turn an insulating oxide or halide with moments into a metal.", "The magnetic orders were compared without spin–orbit coupling, which is strong on Os, and can change which is lowest.", "r²SCAN can give a metal moments that are too large, or that the real one lacks, and can choose the wrong order."], "caution": "Some of these results are doubtful; see the notes after them.", "values": {"unscreened_plasma_energy_of_free_electrons_eV": null, "lowest_plasmon_eV": null, "interband_onset_eV": null, "reflectance_percent": {"450 nm": 13, "550 nm": 14, "633 nm": 12, "650 nm": 13}, "permittivity_at_633_nm": {"ε1": 3.2, "ε2": 1.8}, "dip_in_reflectance": {"wavelength_nm": 610, "reflectance_percent": 10}, "interband_ε2": {"0.5 eV": 6.1, "0.75 eV": 3.5, "1 eV": 3.9, "1.25 eV": 3.5, "1.5 eV": 6.9, "2 eV": 1.4, "3 eV": 0.6, "5 eV": 2.7}, "colour_CIELAB": {"L*": 44, "a*": -10, "b*": -3, "C*": 10}, "sunlight_absorbed_by_an_opaque_piece_percent": 81, "daylight_through_a_10_nm_film_percent": 87, "width_of_hyperbolic_range_eV": null, "absorption_of_a_small_sphere_in_water_um2_per_um3": {"400 to 700 nm": 4.4, "700 to 1350 nm": 7.4}, "mean_interband_ε2_from_800_to_2500_nm": 4.3}, "structure": {"cell": {"a": 8.552}, "sites": [["Ra", "8c", 0.25, 0.25, 0.25], ["Am", "4a", 0, 0, 0], ["Os", "4b", 0.5, 0.5, 0.5], ["O", "24e", 0.268, 0, 0]], "relaxed_in": "r²SCAN", "starting_structure": "a guess, made by putting other elements into another crystal's structure, with its cell estimated from like compounds, by learned potentials and a fit to DFT's volumes"}, "ground_state": {"method": "r²SCAN", "program": "dft", "energy_above_hull_meV_per_atom": 0, "magnetic_order": "ferrimagnetic"}, "notes_on_the_results": {"notes": ["In this method it is a semimetal, whose few free carriers depend on how the Fermi level is smeared. Their plasma energy comes out under 0.1 eV, which is too rough to count as a value, and the plasmon gets none either.", "Up to 8 eV, the mean ε₂ of the transitions between bands has local peaks of 7.0 at 1.5 eV, 2.3 at 2.5 eV and 5.5 at 4.2 eV. It is already over 1 at 0.3 eV, the lowest energy that is looked at, so no onset is given. But it falls under 1 higher up. Counting only energies below 5 eV, it stays there longest from 2.68 eV, and that stretch ends at 3.15 eV.", "At 633 nm, depending on the polarisation, the reflectance runs from 11 to 14%, a contrast of 3 points.", "Between 0.5 and 5 eV, a small sphere of it in water absorbs with its most prominent peak at 1.60 eV, where its cross-section for each volume is 17 μm² per μm³ and ε is 1.1 + 4.2i for the polarisation that absorbs most. By 5 eV that cross-section has risen further, to 21. The sphere's plasmon needs ε₁ near −3.5 and a small ε₂.", "The order of its spins splits polarisations that the structure makes alike, so its contrast between polarisations and any hyperbolic range may owe something to that order, and aren't given as values.", "The remaining notes are on the crystal's structure and ground state.", "A distortion to a lower symmetry strains the crystal by up to 1.2% and shifts atoms by up to 0.02 Å, which is averaged out in the structure that is given.", "Spin–orbit coupling takes the ground state's density of states at the Fermi level from 0.05 to 0.10 per eV per atom."]}, "run_times": {"this_property": ["r²SCAN single point with independent-particle optics (10 atoms, 8×8×8 k-mesh, 75 empty bands, k·p interpolation between the k-points, spin-polarised): 42 min on 4 vCPUs (Intel Xeon)."]}}